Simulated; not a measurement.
{"formula": "Ga4SnSb2Se", "space_group": "I-42m", "property": "point defect", "of": {"defect": "C on Sb's site"}, "method": {"name": "HSE06 supercell at one k-point, with the atoms held where r²SCAN+rVV10 left them after a search in PBEsol, and corrected for its size", "program": "VASP 6.6.1, with our DFT code for the band gap and the permittivities, and pydefect 0.10.1 for the correction", "known_error": "Only two deep acceptors' levels were checked, which were 0.06 and 0.13 eV deeper than measured."}, "notes": ["Charges from +1 to −1 were calculated, in a supercell of 48 atoms whose images lie 11.3 Å apart. There, at one mean-value k-point, away from Γ, VASP relaxed eight defect structures with PBEsol, and then, with r²SCAN+rVV10, the best at each charge that the defect held. A relaxation stops, often at its first step in the second functional, once it is predicted to gain under 4 meV more in the first or 8 meV in the second, and that gain is counted. One that runs out of steps may have up to 50 meV left. The size correction (after Kumagai and Oba) uses a static permittivity of 16.0 to 17.5 by axis, from our DFT code's perturbation theory with r²SCAN. That functional gives this crystal a direct gap of only 0.35 eV, so the permittivity is a rough one, from a coarse k-mesh that avoids the points of high symmetry.", "Only the nearest neighbours are listed, so longer bonds may be left out.", "A shallow level's depth isn't the hybrid's own, since the model takes its mass and permittivity from the study in r²SCAN.", "The remaining notes are on the crystal's structure and ground state.", "The ground state's two gaps alone don't show whether spin–orbit coupling has inverted the bands.", "With spin–orbit coupling a gap in r²SCAN+rVV10 is usually too narrow, unless the bands are inverted, so it needn't be nearer the real one than the gap without."], "caution": "Some of these results are doubtful; see the notes after them.", "structure": {"cell": {"a": 6.032, "c": 12.081}, "sites": [["Ga", "8i", 0.2473, 0.2473, 0.3778], ["Sn", "2a", 0, 0, 0], ["Sb", "4d", 0, 0.5, 0.25], ["Se", "2b", 0, 0, 0.5]], "relaxed_in": "r²SCAN+rVV10", "starting_structure": "a calculated one from the Alexandria database"}, "values": {"host_band_gap_eV": 0.67, "stable_charges": [0, -1], "transition_levels": [{"charges": "0/-1", "above_valence_band_eV": 0.02, "below_conduction_band_eV": 0.65, "kind": "shallow acceptor"}]}, "ground_state": {"method": "r²SCAN+rVV10", "program": "our DFT code", "energy_above_hull_meV_per_atom": 47, "magnetic_order": "none"}, "notes_on_the_results": {"notes": ["VASP then ran HSE06 on two of the defect's structures and on the perfect cell, with the atoms held. Those are the states that were stable in r²SCAN or might become so, and the hybrid hasn't tested any other charge. The valence-band top is the perfect cell's highest level, moved by r²SCAN's step from its k-point to the true top, and the gap of 0.7 eV is HSE06's by our DFT code. These values leave out spin–orbit coupling, which narrows the ground state's gap by 0.12 eV.", "As the Fermi level rises through the gap, the defect's charge goes from 0 to −1. (0/−1) is shallow: no deeper state of its hole was found, and a hydrogen-like model with a calculated band mass of 0.38 free-electron masses binds it by roughly 0.019 eV. No positive state was found to be stable in the gap.", "Counting from the valence-band top, the study from r²SCAN+rVV10's energies, in the same gap, has (0/−1) shallow, about 0.019 eV from the valence-band top by a hydrogen-like model.", "At a charge of −1, it has 4 Ga at 2.05 Å, where Sb had 4 Ga at 2.63 Å.", "In HSE06 some of the charge is in a band at a charge of 0, so that state is left out.", "These further numbers aren't settled. A state at a charge of 0 isn't counted, since some of the charge is in a band. If it is counted, then by HSE06's own states, at 0 and −1, (0/−1) lies 0.06 eV inside the valence band. The energy of so spread a hole depends on the cell. At its one k-point, the perfect crystal's highest filled level lies 0.34 eV below the valence-band top, and the hole gains up to 0.10 eV by exchange with itself.", "The remaining notes are on the crystal's structure and ground state.", "In r²SCAN+rVV10, a gap as narrow as this crystal's is often half the real one, or less."]}, "run_times": {"this_property": ["Our DFT code, r²SCAN single point, 2 runs (8 atoms): 7 s (75 k-points) and 12 s (200 k-points) on 4 vCPUs (AMD EPYC).", "Our DFT code, r²SCAN single point with band energies, 4 runs (8 atoms, 5×5×5 k-mesh): from 6 s (bands at 4 k-points) to 19 s (bands at 70 k-points) on 4 vCPUs, summing to 44 s.", "Our DFT code, HSE06 single point with band energies (8 atoms, 75 k-points, bands at 2 k-points): 41 s on 16 vCPUs (AMD EPYC).", "Our DFT code, r²SCAN DFPT permittivity and Born charges with their ground state (8 atoms, 75 k-points): 9.6 min on 4 vCPUs (AMD EPYC 9R45).", "Our DFT code, r²SCAN DFPT Γ-point phonons with their ground state (8 atoms, 75 k-points): 12 min on 16 vCPUs (AMD EPYC).", "pydefect, finite-size charge corrections, 8 runs: 2 to 3 s each on 4 vCPUs, summing to 18 s.", "Its runs, timed or not, include those on the perfect crystal, and the semilocal search for the defect's structures."]}}